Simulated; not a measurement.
{"formula": "Sm2Pt3Ge5", "space_group": "Ibam", "property": "orbital make-up of the electronic states", "method": {"name": "r²SCAN, with Löwdin's projections of the states", "program": "our DFT code", "known_error": "In our tests on 61 crystals, our DFT code and VASP agreed within 0.05 eV on a centre and 1 point on a share nine times in ten, but another choice of orbitals often changes a share by 10 to 60% of itself, and typically moves a centre by 0.1 eV, or by 0.3 for an early metal's d and 0.7 for a metal's p."}, "notes": ["Our DFT code projects the states on free atoms' orbitals, made orthogonal by Löwdin's method, and our own script averages over energy, so counts and shares are approximate.", "A shell's centre is the mean energy of the middle 80% of its filled states, over all its element's atoms, and its marks are the means around their 10% and 90% points. Its count includes its share of the bonds, so a formally empty shell has one too.", "Energies are from the Fermi level, and states are counted down to −12 eV, or −17 for Sm 5d, Ge 4s and Ge 4p. A shell may have gaps between its marks, so its centre is a mean and needn't be a level. Weight in a distant band can pull a mark far out, and the centre too.", "Densities of states are of both spins, and are converged to about 5%, except beside narrow peaks and in dips. Those at the Fermi level are averaged over about 0.1 eV, so beside a steep edge they take in its tail.", "The rest of the states lies in shells that aren't named, such as most elements' outer s, or in no orbital, as between the atoms. Most metals' empty p shells aren't projected on, so their neighbours' counts and shares take in part of that weight.", "The d shell of Sm is wide enough to take in part of the neighbours' states, so its weight in the filled states and at the Fermi level can be too high.", "These states are calculated without spin–orbit coupling, which would split Pt 5d.", "The remaining notes are on the crystal's structure and ground state.", "Sm is calculated as trivalent, with its 4f electrons held in the core, so their moment and levels are left out. Its PAW file is pslibrary's, regenerated with an added f projector that was set by agreement with VASP.", "The ground state's values with spin–orbit coupling are our DFT code's without it, plus the changes that VASP finds in r²SCAN, since our DFT code can't add it with our PAW files that hold 4f electrons in the core."], "values": {"filled_shells": {"Sm 5d": {"electrons_per_atom": 2.2, "centre_eV": -3.15, "lower_mark_eV": -8.7, "upper_mark_eV": -0.7}, "Pt 5d": {"electrons_per_atom": 8.9, "centre_eV": -4.49, "lower_mark_eV": -6.4, "upper_mark_eV": -2.4}, "Ge 4s": {"electrons_per_atom": 1.4, "centre_eV": -9.46, "lower_mark_eV": -12.1, "upper_mark_eV": -3.1}, "Ge 4p": {"electrons_per_atom": 2.8, "centre_eV": -4.25, "lower_mark_eV": -8.2, "upper_mark_eV": -1.2}}, "states_at_the_fermi_level_per_eV_per_atom": 0.25, "mean_states_per_eV_per_atom_in_ranges_from_the_fermi_level": {"−1.5 to 0 eV": 0.34, "−0.3 to 0 eV": 0.24, "0 to 0.3 eV": 0.32, "0 to 1.5 eV": 0.39}, "shares_at_the_fermi_level_percent": {"Ge 4p": 36, "Sm 5d": 24, "Pt 5d": 23, "Ge 4s": 10, "the rest": 7}, "states_at_the_fermi_level_per_eV_per_atom_of_its_element": {"Sm 5d": 0.29, "Pt 5d": 0.19, "Ge 4s": 0.047, "Ge 4p": 0.18}}, "structure": {"cell": {"a": 10.188, "b": 11.77, "c": 6.302}, "sites": [["Sm", "8j", 0.228, 0.3689, 0], ["Pt", "4a", 0, 0, 0.25], ["Pt", "8j", 0.1102, 0.6389, 0], ["Ge", "4b", 0.5, 0, 0.25], ["Ge", "8g", 0, 0.2271, 0.25], ["Ge", "8j", 0.1544, 0.1055, 0]], "relaxed_in": "r²SCAN", "starting_structure": "a calculated one from the Materials Project"}, "ground_state": {"method": "r²SCAN", "program": "our DFT code", "energy_above_hull_meV_per_atom": 20, "magnetic_order_without_4f_moments": "none"}, "notes_on_the_results": {"notes": ["Within 1.5 eV of the Fermi level the density of states, per eV and atom and averaged over about 0.1 eV, is highest (0.66) at the upper end of that range. Within 1.5 eV of the Fermi level it is lowest (0.20) at −0.50 eV."]}, "run_times": {"this_property": ["Our DFT code, r²SCAN single point with density of states (20 atoms, 7×7×7 k-mesh, 12×12×12 k-mesh for the density of states): 2.2 min on 16 vCPUs (AMD EPYC)."]}}